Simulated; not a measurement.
{"formula": "ScInTe3", "space_group": "Cmc2_1", "property": "Seebeck coefficient against doping and temperature", "of": {"carriers": "holes"}, "method": {"name": "Boltzmann equation at a constant relaxation time, on HSE06's bands with spin–orbit coupling, as our own script fitted them to its levels and r²SCAN's", "program": "The DFT code and BoltzTraP2 26.3.1", "known_error": "In our tests on 16 doped crystals with gaps under 1 eV in r²SCAN, it missed 66 measured coefficients by 20 μV/K in the median, and nine in ten by under 70. Our checks add no k-points between the lines that a note describes, so a value can occasionally be off by several times what they show, above all where many bands cross near an edge, as in a supercell."}, "notes": ["Each mass is that of one parabolic band with as many holes and the same conductivity or Seebeck coefficient. Those are of the holes alone, and count the undoped crystal's own among them.", "The values without an axis are for grains of all orientations side by side.", "While one sign of carrier conducts, the coefficient depends on how the relaxation time changes with energy, and not on its length. The second set of values has scattering in proportion to the density of states, which in doped crystals missed measurements by more, nearly always falling short, and sometimes had the wrong sign.", "Doping only moves the Fermi level in the static crystal's bands, which is crude at 10²¹ per cm³. Phonon drag and polarons are left out, and whether the crystal can be so doped or so heated isn't calculated.", "The remaining notes are on the crystal's structure and ground state.", "Without spin–orbit coupling, a narrow gap in r²SCAN+rVV10 of a compound of Sb, Te, Hg or Tl can be too wide as well as too narrow.", "With spin–orbit coupling a gap in r²SCAN+rVV10 is usually too narrow, so it needn't be nearer the real one than the gap without."], "caution": "Some of these results are doubtful; see the notes after them.", "values": {"net_doping_per_cm3": [1e+18, 1e+19, 1e+20, 1e+21], "seebeck_coefficient_microvolt_per_K": {"300 K": [358, 176, 77, null], "600 K": [478, 287, 140, null], "900 K": [407, 358, 187, null]}, "seebeck_coefficient_with_scattering_by_density_of_states_microvolt_per_K": {"300 K": [299, 117, 24, null], "600 K": [394, 203, 65, null], "900 K": [420, 266, 106, null]}, "seebeck_coefficient_by_axis_microvolt_per_K": {"a": {"300 K": [352, 170, 73, null], "600 K": [470, 280, 138, null], "900 K": [452, 355, 187, null]}, "b": {"300 K": [354, 170, 62, null], "600 K": [460, 268, 117, null], "900 K": [515, 332, 158, null]}, "c": {"300 K": [379, 198, 98, null], "600 K": [514, 324, 166, null], "900 K": [271, 388, 211, null]}}, "conductivity_over_relaxation_time_1e18_per_ohm_m_s": {"300 K": [0.074, 0.69, 5.2, null], "600 K": [0.061, 0.59, 5.1, null], "900 K": [0.068, 0.53, 4.9, null]}, "conductivity_over_relaxation_time_by_axis_1e18_per_ohm_m_s": {"a": {"300 K": [0.095, 0.87, 5.9, null], "600 K": [0.073, 0.71, 5.8, null], "900 K": [0.076, 0.62, 5.6, null]}, "b": {"300 K": [0.084, 0.77, 5.0, null], "600 K": [0.063, 0.6, 4.6, null], "900 K": [0.057, 0.49, 4.1, null]}, "c": {"300 K": [0.044, 0.44, 4.7, null], "600 K": [0.046, 0.46, 4.9, null], "900 K": [0.07, 0.48, 5.0, null]}}, "undoped_seebeck_coefficient_microvolt_per_K": {"600 K": -12, "900 K": -20}, "undoped_seebeck_coefficient_with_scattering_by_density_of_states_microvolt_per_K": {"600 K": 547, "900 K": 333}, "undoped_seebeck_coefficient_by_axis_microvolt_per_K": {"a": {"600 K": 239, "900 K": 135}, "b": {"600 K": 830, "900 K": 599}, "c": {"600 K": -485, "900 K": -309}}, "undoped_conductivity_over_relaxation_time_1e18_per_ohm_m_s": {"600 K": 0.0015, "900 K": 0.041}, "undoped_conductivity_over_relaxation_time_by_axis_1e18_per_ohm_m_s": {"a": {"600 K": 0.0014, "900 K": 0.039}, "b": {"600 K": 0.0008, "900 K": 0.02}, "c": {"600 K": 0.0022, "900 K": 0.063}}, "undoped_carriers_of_each_sign_per_cm3": {"600 K": 1.3e+16, "900 K": 4e+17}, "fermi_level_below_the_valence_band_top_eV": {"300 K": [-0.04, 0.03, 0.17, null], "600 K": [-0.15, -0.03, 0.14, null], "900 K": [-0.28, -0.11, 0.11, null]}, "conductivity_mass_in_electron_masses": {"300 K": [0.38, 0.41, 0.54, null], "600 K": [0.46, 0.48, 0.55, null], "900 K": [0.53, 0.53, 0.58, null]}, "seebeck_mass_in_electron_masses": {"300 K": [0.35, 0.36, 0.57, null], "600 K": [0.44, 0.46, 0.6, null], "900 K": [0.54, 0.55, 0.62, null]}, "highest_power_factor_over_relaxation_time_1e10_W_per_m_K2_s": {"300 K": 3.7, "600 K": 11, "900 K": 19}, "doping_at_that_power_factor_per_cm3": {"300 K": 2e+20, "600 K": 2e+20, "900 K": 2e+20}, "seebeck_coefficient_at_that_power_factor_microvolt_per_K": {"300 K": 61, "600 K": 105, "900 K": 134}, "with_a_coefficient_of_at_least_100_microvolt_per_K": {"highest_power_factor_over_relaxation_time_1e10_W_per_m_K2_s": {"300 K": 2.3}, "doping_at_that_power_factor_per_cm3": {"300 K": 4e+19}, "seebeck_coefficient_at_that_power_factor_microvolt_per_K": {"300 K": 101}}, "gap_of_these_bands_eV": 0.86}, "structure": {"cell": {"a": 4.281, "b": 21.829, "c": 7.065}, "sites": [["Sc", "4a", 0, 0.1675, 0], ["In", "4a", 0, 0.3809, 0.0804], ["Te", "4a", 0, 0.0582, 0.7542], ["Te", "4a", 0, 0.2683, 0.2816], ["Te", "4a", 0, 0.3964, 0.695]], "relaxed_in": "r²SCAN+rVV10", "starting_structure": "a calculated one from the Alexandria database"}, "ground_state": {"method": "r²SCAN+rVV10", "program": "dft", "energy_above_hull_meV_per_atom": 18, "magnetic_order": "none"}, "notes_on_the_results": {"notes": ["The bands are r²SCAN's, corrected by a fit to HSE06's own levels at 42 k-points. Near the edges the fit misses a point that is left out of it by about 2 meV, on average.", "The bands have a gap of 0.86 eV, against a gap of 0.50 eV in r²SCAN with spin–orbit coupling.", "Within 0.3 eV of their top, the valence bands have maxima at Γ (one valley) and at Γ (one valley, 0.16 eV lower).", "The sums count the calculated bands' states within 1.2 eV of the band edges, with BoltzTraP2's limit on the Fermi function's argument (fd._FD_XMAX) set to 60. For the second set, our script finds the mean squared velocity at each energy in bins of 0.005 meV, on up to eight randomly shifted k-meshes.", "BoltzTraP2 interpolated the bands from 729 k-points that symmetry leaves distinct, and misses further points near the edges by about 1 meV. The crystal's lattice planes lie up to 10.9 Å apart, so each k-point near a band edge was put on a line of 16 across the zone, at right angles to those planes. As a check, the sums were repeated with lines of half as many, and with a Fourier series that is smoother from one line to the next, each time with other random shifts. That changes the given tables of Seebeck coefficients and conductivities by 1% or less, with a coefficient's size taken as at least 86 μV/K and at most 500.", "The undoped crystal's own electrons and holes change the coefficient by 10 μV/K or more up to 10¹⁸ per cm³ at 900 K, and the second set's often at heavier doping and lower temperature too. Those values hang on the gap, and on giving electrons and holes the same relaxation time.", "The undoped values hang on the gap, and the coefficient above all on the assumption that electrons and holes have the same relaxation time. At 600 and 900 K the two sets disagree even in its sign, so the bands alone don't settle it. At 600 K they hold only for a perfect crystal, since a real one's defects can outnumber so few carriers. At 300 K so few carriers cross the gap that they aren't given.", "A null Seebeck coefficient at one doping is where the Fermi level would lie over 0.5 eV beyond the gap, which wasn't calculated.", "The highest power factor is sought among the dopings of 10¹⁷ to 10²¹ per cm³ that give the coefficient the carriers' own sign, and leave the Fermi level within 0.5 eV of the gap. At 300 K its coefficient is under 100 μV/K in size, so the carriers' own conduction of heat would leave a poor thermoelectric."]}, "run_times": {"this_property": ["r²SCAN single point, 2 runs (10 atoms): 9 s (36 k-points) and 17 s (120 k-points) on 4 vCPUs (AMD EPYC 9R45).", "r²SCAN single point with band energies (10 atoms, 60 k-points, bands at 103 k-points): 14 s on 16 vCPUs (AMD EPYC).", "r²SCAN single point with band energies (10 atoms, 60 k-points, bands at 16 k-points): 17 s on 4 vCPUs (AMD EPYC 9R45).", "r²SCAN+SOC single point with band energies, 12 runs (10 atoms, 60 k-points): from 23 s (bands at 12 k-points) to 2.2 min (bands at 86 k-points) on 16 vCPUs, summing to 17 min.", "Gaussian-process model of a hybrid's correction to the bands, 3 runs: 1 to 2 s each on 4 vCPUs (AMD EPYC), summing to 5 s.", "HSE06+SOC single point with band energies, 5 runs (10 atoms, 36 k-points, bands at 6 k-points, light settings): 2.6 to 3.0 min each on 32 vCPUs (AMD EPYC), summing to 14 min.", "BoltzTraP2, band interpolation and Boltzmann transport, 3 runs (10 atoms, 18 bands): from 14 s to 17 s (both of those: 729 irreducible k-points) on 4 vCPUs (AMD EPYC), summing to 46 s.", "BoltzTraP2, band interpolation and search for valleys (10 atoms, 18 bands, 218 irreducible k-points): 3 s on 4 vCPUs (AMD EPYC).", "Together these used 12 vCPU-hours."]}}